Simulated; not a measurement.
{"material": "amorphous Zr₀.₉Al₀.₁O₁.₁₉N₀.₅₁ on GaN", "family": "amorphous insulators on GaN and silicon carbide", "design": {"channel": "GaN", "host": "Zr", "guest": "Al", "share": 0.1, "nitrogen": 0.3}, "what": "one cell of amorphous Zr₀.₉Al₀.₁O₁.₁₉N₀.₅₁", "formula": "Al4Zr35N20O46", "method": "Quenched from the melt with the learned potential PET-MAD, which also gave the vibrations, and relaxed with its cell in r²SCAN (our DFT code). The gap with vibrations is from one snapshot, so its difference from the gap at rest is noisy. A gap is at Γ. It passes over one filled level for every 20 anions, and up to as many empty ones that are spread over fewer than ten atoms. The optical permittivity is from r²SCAN in VASP.", "check_against_measurements": {"summary": "Barriers for holes were compared with 18 photoemission values from three groups, mostly of simple oxides on GaN. A change of insulator within one group's values was 0.63 eV off, against 1.03 eV for predicting no change, but among the metal oxides alone it was hardly better than predicting no change. Barriers for electrons failed the same check (1.6 eV off, no better than no change), and oxynitrides, the interface's own dipole and the other properties are unchecked.", "properties": {"barrier for holes": {"bar": "missed, with an error in a change of 0.63 eV, where 0.5 was allowed and predicting no change gives 1.03", "least_change_taken_as_resolved": "0.65 eV"}}, "failed": {"barrier for electrons": "an error in a change of 1.63 eV, against a bar of 0.50 and 1.60 for predicting no change"}}, "known_limit": "Against 12 measured cases on GaN and SiC, ten of this method's conduction edges were within about 0.8 eV, as often high as low. MgO's was about 3 eV too low, and that of an oxide of Al and Ti 1.5 eV too high. So a change in the barrier for electrons between insulators was no better than predicting none.", "caveats": ["By our own rule, a cell is partly crystallised if its cations' strongest Bragg peak is over half a perfect crystal's. Glassy ones have 0.15 to 0.4 of it, and some lie between.", "The hybrid's gaps of these glasses can miss those of real films by about 2 eV either way. Silica's is 9.9 eV against a measured 8.9 (Afanas'ev and Stesmans, 2000), and MgO's barriers on GaN are 2.3 eV for holes and 0.1 for electrons, against a measured 1.2 and 2.8 (Supardan and colleagues, 2019)."], "quench_ps": 13.8, "partly_crystallised": false, "density_g_cm3": 4.997, "optical_permittivity_zz": 5.113, "gap_ev": {"r2scan": 3.171, "hse06": 4.0, "dielectric_dependent_pbe0": 4.31, "dielectric_dependent_pbe0_with_vibrations": 4.119}, "cations": {"Al": {"anions_around": 4.5, "median_bond_angstrom": 1.86}, "Zr": {"anions_around": 6.114, "median_bond_angstrom": 2.149}}, "largest_force_left_ev_angstrom": 0.06, "structure_from_learned_potential": {"lattice_angstrom": [[11.308, 0.0, 0.0], [0.0, 11.308, 0.0], [0.0, 0.0, 11.308]], "sites_fractional": [["O", 0.792, 0.4488, 0.1368], ["O", 0.7237, 0.1841, 0.6168], ["O", 0.3504, 0.6921, 0.2901], ["O", 0.93, 0.0916, 0.7795], ["O", 0.1292, 0.1772, 0.3833], ["O", 0.5995, 0.3414, 0.0311], ["Zr", 0.443, 0.8057, 0.6707], ["Zr", 0.7663, 0.4168, 0.938], ["Zr", 0.4064, 0.3372, 0.3821], ["Zr", 0.6421, 0.9648, 0.1122], ["Zr", 0.8794, 0.1029, 0.6144], ["Zr", 0.144, 0.2373, 0.2037], ["Zr", 0.7889, 0.6158, 0.3707], ["N", 0.357, 0.6513, 0.6126], ["O", 0.1902, 0.1534, 0.6768], ["O", 0.0705, 0.8464, 0.684], ["Zr", 0.0072, 0.1966, 0.8927], ["N", 0.5967, 0.7658, 0.7597], ["O", 0.9703, 0.2553, 0.5562], ["Zr", 0.1982, 0.9752, 0.7296], ["O", 0.2181, 0.9624, 0.5403], ["O", 0.9402, 0.5791, 0.002], ["Zr", 0.6092, 0.4506, 0.1805], ["Al", 0.8863, 0.3411, 0.4503], ["O", 0.3825, 0.9957, 0.6948], ["O", 0.8091, 0.2155, 0.3774], ["N", 0.9273, 0.4831, 0.3859], ["O", 0.3773, 0.8271, 0.0613], ["O", 0.189, 0.6695, 0.4516], ["Zr", 0.9673, 0.4744, 0.1985], ["Zr", 0.1614, 0.2667, 0.5405], ["Zr", 0.13, 0.9909, 0.375], ["O", 0.4428, 0.2523, 0.8841], ["Zr", 0.6786, 0.3691, 0.686], ["O", 0.001, 0.6548, 0.5634], ["O", 0.1098, 0.3297, 0.8224], ["N", 0.5257, 0.8856, 0.2416], ["O", 0.8048, 0.9269, 0.649], ["Zr", 0.2775, 0.7284, 0.9447], ["O", 0.172, 0.1034, 0.8835], ["O", 0.5669, 0.0752, 0.4374], ["N", 0.9393, 0.8402, 0.0807], ["Zr", 0.8626, 0.1462, 0.212], ["Zr", 0.166, 0.6891, 0.6639], ["O", 0.3223, 0.0221, 0.3439], ["O", 0.3972, 0.5026, 0.4376], ["N", 0.7848, 0.7922, 0.4274], ["Al", 0.0701, 0.5509, 0.445], ["N", 0.4799, 0.8626, 0.5037], ["N", 0.1841, 0.647, 0.0786], ["Al", 0.5806, 0.6302, 0.8461], ["N", 0.5325, 0.3404, 0.5582], ["O", 0.1398, 0.8684, 0.9371], ["Zr", 0.8952, 0.8576, 0.2629], ["N", 0.6549, 0.5635, 0.9788], ["O", 0.9764, 0.9985, 0.5057], ["O", 0.5718, 0.3225, 0.3057], ["N", 0.6549, 0.7963, 0.0554], ["N", 0.8917, 0.6634, 0.2364], ["N", 0.2899, 0.3309, 0.2504], ["Zr", 0.1716, 0.7223, 0.2585], ["N", 0.4486, 0.5164, 0.1235], ["N", 0.9902, 0.0224, 0.2499], ["O", 0.6585, 0.01, 0.9056], ["O", 0.7009, 0.2702, 0.8418], ["O", 0.1266, 0.5385, 0.2848], ["Zr", 0.4646, 0.4443, 0.9456], ["Zr", 0.359, 0.976, 0.1747], ["Zr", 0.263, 0.4855, 0.1525], ["Zr", 0.7265, 0.8773, 0.805], ["N", 0.1114, 0.393, 0.0962], ["O", 0.7548, 0.3942, 0.5187], ["Zr", 0.7759, 0.6642, 0.0834], ["Zr", 0.0808, 0.9732, 0.0829], ["O", 0.8534, 0.7678, 0.8486], ["Zr", 0.6458, 0.2374, 0.4591], ["O", 0.9666, 0.2925, 0.2395], ["Zr", 0.0875, 0.4719, 0.9335], ["O", 0.2818, 0.8099, 0.7666], ["N", 0.5402, 0.4835, 0.7694], ["O", 0.7886, 0.4751, 0.7742], ["Zr", 0.39, 0.0314, 0.5114], ["Zr", 0.0027, 0.7432, 0.9338], ["O", 0.7521, 0.981, 0.2612], ["Zr", 0.507, 0.715, 0.149], ["N", 0.6476, 0.6205, 0.2474], ["O", 0.2979, 0.3577, 0.6832], ["O", 0.4926, 0.0679, 0.075], ["O", 0.0356, 0.8206, 0.3789], ["O", 0.2277, 0.1022, 0.1204], ["O", 0.2854, 0.4201, 0.9454], ["Zr", 0.5934, 0.1729, 0.9537], ["O", 0.1453, 0.4374, 0.5204], ["O", 0.3353, 0.2132, 0.4886], ["O", 0.9887, 0.1354, 0.0563], ["Zr", 0.4213, 0.4694, 0.6315], ["Zr", 0.2725, 0.2523, 0.8214], ["Al", 0.3439, 0.6492, 0.4451], ["N", 0.189, 0.8941, 0.2106], ["N", 0.1314, 0.627, 0.8302], ["O", 0.4302, 0.6378, 0.9098], ["Zr", 0.6188, 0.9011, 0.3954], ["O", 0.7281, 0.1406, 0.0893], ["O", 0.9313, 0.3502, 0.9446], ["Zr", 0.9322, 0.8247, 0.547]]}, "structure_after_r2scan": {"lattice_angstrom": [[11.466, 0.131, 0.153], [0.131, 11.361, 0.083], [0.153, 0.083, 11.017]], "sites_fractional": [["O", 0.7944, 0.4537, 0.129], ["O", 0.7166, 0.1799, 0.6181], ["O", 0.361, 0.7043, 0.2946], ["O", 0.939, 0.0997, 0.7698], ["O", 0.1293, 0.1682, 0.3902], ["O", 0.5995, 0.3439, 0.0264], ["Zr", 0.4448, 0.8016, 0.6731], ["Zr", 0.7605, 0.4151, 0.9309], ["Zr", 0.4063, 0.3343, 0.3707], ["Zr", 0.6452, 0.9701, 0.1103], ["Zr", 0.8757, 0.1055, 0.6061], ["Zr", 0.1333, 0.2397, 0.2102], ["Zr", 0.78, 0.6213, 0.3732], ["N", 0.3667, 0.6487, 0.6108], ["O", 0.1999, 0.1479, 0.6781], ["O", 0.0571, 0.8371, 0.7157], ["Zr", 0.0013, 0.2047, 0.8891], ["N", 0.5987, 0.7609, 0.7582], ["O", 0.9703, 0.2549, 0.5524], ["Zr", 0.1917, 0.9696, 0.743], ["O", 0.2117, 0.9484, 0.5499], ["O", 0.9575, 0.5911, 0.9996], ["Zr", 0.6103, 0.458, 0.1782], ["Al", 0.893, 0.3351, 0.4303], ["O", 0.3766, 0.9919, 0.7043], ["O", 0.8125, 0.1851, 0.3918], ["N", 0.9221, 0.4962, 0.392], ["O", 0.3863, 0.8299, 0.0588], ["O", 0.1953, 0.6643, 0.4545], ["Zr", 0.9612, 0.4874, 0.2001], ["Zr", 0.161, 0.2669, 0.5423], ["Zr", 0.1294, 0.9855, 0.378], ["O", 0.441, 0.2511, 0.8858], ["Zr", 0.68, 0.3649, 0.6748], ["O", 0.0085, 0.6591, 0.5708], ["O", 0.1153, 0.326, 0.8217], ["N", 0.5299, 0.8887, 0.2424], ["O", 0.8086, 0.9223, 0.6647], ["Zr", 0.2872, 0.7326, 0.947], ["O", 0.16, 0.1007, 0.8931], ["O", 0.5596, 0.0756, 0.4373], ["N", 0.9553, 0.8516, 0.069], ["Zr", 0.8612, 0.1421, 0.2143], ["Zr", 0.1721, 0.6919, 0.66], ["O", 0.3194, 0.0133, 0.3496], ["O", 0.3934, 0.4956, 0.432], ["N", 0.7861, 0.7937, 0.4345], ["Al", 0.0667, 0.5549, 0.4482], ["N", 0.4817, 0.8687, 0.5084], ["N", 0.1964, 0.6515, 0.0826], ["Al", 0.5807, 0.6208, 0.8388], ["N", 0.5336, 0.3392, 0.5531], ["O", 0.1541, 0.875, 0.9304], ["Zr", 0.9009, 0.8549, 0.2541], ["N", 0.6546, 0.5674, 0.9789], ["O", 0.9763, 0.989, 0.5078], ["O", 0.5734, 0.3168, 0.2952], ["N", 0.6621, 0.8048, 0.0473], ["N", 0.8734, 0.6687, 0.2235], ["N", 0.2706, 0.3346, 0.2614], ["Zr", 0.1846, 0.7258, 0.2591], ["N", 0.4442, 0.5078, 0.1271], ["N", 0.9922, 0.0225, 0.2489], ["O", 0.655, 0.0135, 0.9048], ["O", 0.7075, 0.2685, 0.8373], ["O", 0.1174, 0.5523, 0.2835], ["Zr", 0.4577, 0.441, 0.9464], ["Zr", 0.3611, 0.9783, 0.1759], ["Zr", 0.2565, 0.4813, 0.148], ["Zr", 0.7185, 0.8676, 0.8202], ["N", 0.0999, 0.3964, 0.0998], ["O", 0.7535, 0.3812, 0.4985], ["Zr", 0.7855, 0.6712, 0.0539], ["Zr", 0.0885, 0.984, 0.0766], ["O", 0.8422, 0.7514, 0.8721], ["Zr", 0.6448, 0.2308, 0.4516], ["O", 0.9542, 0.3001, 0.2692], ["Zr", 0.0867, 0.4733, 0.9279], ["O", 0.281, 0.8054, 0.7609], ["N", 0.5394, 0.4755, 0.7683], ["O", 0.7764, 0.4792, 0.7619], ["Zr", 0.3832, 0.0318, 0.5187], ["Zr", 0.0138, 0.7552, 0.9135], ["O", 0.7573, 0.977, 0.2576], ["Zr", 0.5153, 0.7225, 0.1582], ["N", 0.6318, 0.6193, 0.263], ["O", 0.3001, 0.3521, 0.6852], ["O", 0.4935, 0.074, 0.0801], ["O", 0.0364, 0.8134, 0.3718], ["O", 0.2293, 0.1107, 0.1264], ["O", 0.2823, 0.4178, 0.9545], ["Zr", 0.5928, 0.1772, 0.9523], ["O", 0.1397, 0.4359, 0.5207], ["O", 0.337, 0.2132, 0.4841], ["O", 0.9891, 0.1537, 0.0631], ["Zr", 0.4223, 0.4625, 0.63], ["Zr", 0.2739, 0.2429, 0.8237], ["Al", 0.3482, 0.6435, 0.4445], ["N", 0.1918, 0.8982, 0.2053], ["N", 0.1408, 0.6258, 0.8293], ["O", 0.4307, 0.633, 0.9035], ["Zr", 0.6203, 0.9042, 0.4002], ["O", 0.7288, 0.1418, 0.0888], ["O", 0.9294, 0.3646, 0.9278], ["Zr", 0.9273, 0.8228, 0.5543]]}, "run_times": ["r²SCAN and HSE06 on the channel's crystal in our DFT code (4 atoms): 11 s on 16 vCPUs (Intel Xeon).", "melt, quench and vibrations of the glass with PET-MAD, 6 runs (105 atoms): 1,179 to 2,514 s each on 4 vCPUs (AMD EPYC, Intel Xeon).", "r²SCAN relaxation of the glass in our DFT code, 6 runs (105 atoms): 302 to 735 s each on 16 vCPUs (AMD EPYC, Intel Xeon).", "levels of the glass in our DFT code, once with HSE06 and twice with dielectric-dependent PBE0, 6 runs (105 atoms): 229 to 578 s each on 16 vCPUs (AMD EPYC, Intel Xeon).", "melt and quench of the insulator on the channel with PET-MAD, 10 runs (284 atoms): 726 to 1,392 s each on 16 vCPUs (AMD EPYC, Intel Xeon).", "r²SCAN relaxation of the stack in our DFT code, 10 runs (374 atoms): 342 to 961 s each on 16 vCPUs (AMD EPYC, Intel Xeon)."]}